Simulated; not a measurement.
{"formula": "MnGa2F6", "space_group": "C2/c", "property": "dielectric response", "method": {"name": "r²SCAN+U (U = 1.7 eV on Mn) finite displacements for the vibrations and the Born charges, by forces and Berry phases, and HSE06 perturbation theory for the electronic permittivity, at 0 K, in its magnetic order", "program": "dft", "known_error": "In our tests of this method on magnetic insulators in which HSE06 gave a value, most of them with a U, the electronic permittivity was typically 5% from the measured one (12 crystals, whose mean errors reached 10%), and the static one typically 7% (15, many measured at room temperature, whose mean errors reached 21%)."}, "notes": ["Perturbation theory here doesn't take r²SCAN with spin, so the electronic permittivity is HSE06's, on the same structure.", "The indices and the reflectance, at normal incidence, hold well below the gap and above the vibrations, and the polarisability is by Clausius and Mossotti's relation. A single permittivity is a mean over directions, and the single index and the reflectance follow from the mean electronic permittivity. The principal indices are listed lowest first, and the birefringence is their spread.", "Tensors have x along a and y in the plane of a and b, and a Born tensor is that of the atom at its site's listed position, with a row for each direction of the field. An element's sites are numbered in the structure's order.", "The listed frequencies are harmonic, at Γ and transverse, with each degenerate set given once. Stability away from Γ wasn't calculated.", "The remaining notes are on the crystal's structure and ground state.", "In our tests on five chlorides and bromides, the gap in r²SCAN with a U was up to 1.5 eV too narrow. We have tested no fluoride, whose gap may be several eV too narrow.", "r²SCAN+U can choose the wrong magnetic order, or give one to a crystal that really has none."], "caution": "Some of these results are doubtful; see the notes after them.", "structure": {"cell": {"a": 10.929, "b": 7.982, "c": 6.862, "beta": 116.13}, "sites": [["Mn", "4e", 0, 0.2355, 0.25], ["Ga", "8f", 0.2125, 0.1708, 0.8358], ["F", "8f", 0.0713, 0.2527, 0.5903], ["F", "8f", 0.1428, 0.0415, 0.3032], ["F", "8f", 0.1608, 0.3851, 0.2614]], "relaxed_in": "r²SCAN+U (U = 1.7 eV on Mn)", "starting_structure": "a calculated one from the Alexandria database"}, "values": {"static_permittivity": 7.0, "electronic_permittivity": 2.32, "ionic_permittivity": 4.68, "refractive_index": 1.52, "principal_refractive_indices": [1.505, 1.509, 1.56], "birefringence": 0.055, "reflectance_below_the_gap": 0.043, "electronic_polarisability_Å3_per_formula_unit": 9.83, "static_permittivity_tensor": [[7.25, 0, -1.51], [0, 5.48, 0], [-1.51, 0, 8.28]], "electronic_permittivity_tensor": [[2.26, 0, 0], [0, 2.28, 0], [0, 0, 2.43]], "born_charges_e": [{"site": "Mn", "mean": 2.49, "tensor": [[2.73, 0, 0.16], [0, 2.19, 0], [-0.09, 0, 2.55]]}, {"site": "Ga", "mean": 2.19, "tensor": [[2.1, 0.03, -0.03], [0.15, 2.16, 0.18], [0.07, 0.11, 2.31]]}, {"site": "F1", "mean": -1.15, "tensor": [[-0.84, 0.06, -0.3], [0.06, -0.66, 0.02], [-0.31, 0.14, -1.94]]}, {"site": "F2", "mean": -1.15, "tensor": [[-0.96, 0.48, -0.07], [0.43, -1.69, 0.3], [-0.06, 0.29, -0.8]]}, {"site": "F3", "mean": -1.14, "tensor": [[-1.66, -0.03, 0.31], [-0.13, -0.9, -0.18], [0.35, -0.18, -0.86]]}], "infrared_active_frequencies_cm-1": [49, 60, 92, 114, 119, 125, 130, 142, 175, 189, 200, 223, 231, 244, 252, 278, 310, 328, 504, 510, 522, 541, 547, 589], "permittivity_that_each_adds": [1.01, 0.08, 0.05, 0.03, 0.21, 0.63, 0.67, 0.19, 0.07, 0.1, 0.31, 0.02, 0.01, 0.0, 0.12, 0.2, 0.3, 0.09, 0.02, 0.23, 0.1, 0.03, 0.13, 0.08], "other_optical_frequencies_cm-1": [17, 60, 67, 85, 101, 105, 106, 134, 139, 179, 180, 206, 207, 238, 248, 261, 287, 290, 307, 327, 346, 504, 513, 516, 521, 611, 623], "highest_polar_longitudinal_frequency_cm-1": 634}, "ground_state": {"method": "r²SCAN+U", "program": "dft", "energy_above_hull_meV_per_atom": 30, "magnetic_order": "antiferromagnetic"}, "notes_on_the_results": {"notes": ["Of the 4.68 that the ions add to the mean permittivity, 1.01 comes from the vibration at 49 cm⁻¹ (kinetic energy 75% F and 25% Ga), 0.67 from that at 130 cm⁻¹ (68% F and 25% Mn) and 0.63 from that at 125 cm⁻¹ (88% F and 11% Ga). The polar vibrations' mean frequency, weighted by what each adds and taken over inverse squares, is 90 cm⁻¹.", "The lowest optical vibration's kinetic energy is 87% F, and the highest one's 85% F and 15% Ga.", "The lowest frequency is too near zero to tell whether the crystal would distort, since for such a vibration a real one under 20 cm⁻¹ can't be told from an imaginary one.", "The structure's symmetry forbids piezoelectricity.", "For comparison, the crystal was relaxed again and calculated wholly in PBEsol, with a U of 3.9 eV on Mn. Its volume there is 2.5% larger. Its gap on the k-mesh is then 4.26 eV. That gives a mean electronic permittivity of 2.52 and a static one of 7.52, with the lowest vibration at 32 cm⁻¹. That relaxation, and any run in PBEsol with phonons or Berry phases, count in this record's times, but not in its values."]}, "run_times": {"this_property": ["r²SCAN+U finite-difference Γ-point phonons with their ground state (36 atoms, 24 k-points, spin-polarised): 14 min on 16 vCPUs (AMD EPYC).", "r²SCAN+U single point with Berry-phase polarisation, 28 runs (36 atoms, 36 k-points, spin-polarised): 23 to 76 s each on 16 vCPUs, summing to 18 min.", "HSE06 single point (36 atoms, 6 k-points, spin-polarised): 46 s on 16 vCPUs (AMD EPYC).", "HSE06 DFPT permittivity and Born charges with their ground state (36 atoms, 6 k-points, further k-points of its own for the field's response, spin-polarised): 8.8 min on 32 vCPUs (Intel Xeon).", "PBEsol+U single point, 2 runs (36 atoms, spin-polarised): 18 s (24 k-points) and 18 s (72 k-points) on 16 vCPUs (AMD EPYC).", "PBEsol+U relaxation (36 atoms, 24 k-points, spin-polarised, 6 steps): 25 s on 16 vCPUs (AMD EPYC).", "PBEsol+U single point with band energies, 2 runs (36 atoms, 72 k-points, spin-polarised): 30 s (bands at 25 k-points) and 43 s (bands at 53 k-points) on 16 vCPUs (AMD EPYC).", "PBEsol+U DFPT Γ-point phonons, permittivity and Born charges with their ground state (36 atoms, 24 k-points, further k-points of its own for the field's response, spin-polarised): 5.5 min on 16 vCPUs (AMD EPYC).", "Together these used 16 vCPU-hours."]}}